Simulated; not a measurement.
{"formula": "MnPdPtZn", "space_group": "I-4m2", "property": "altermagnetism and spin splitting", "method": {"name": "r²SCAN", "program": "dft", "known_error": "Its classing of a given order agreed with a second analysis for all 137 antiferromagnets in our tests, so it is as sure as the calculated order and structure."}, "notes": ["The values leave out spin–orbit coupling.", "The remaining notes are on the crystal's structure and ground state.", "r²SCAN can give a metal moments that are too large, or that the real one lacks, and can choose the wrong order."], "structure": {"cell": {"a": 4.066, "c": 6.959}, "sites": [["Mn", "2a", 0, 0, 0], ["Pd", "2c", 0, 0.5, 0.25], ["Pt", "2d", 0, 0.5, 0.75], ["Zn", "2b", 0, 0, 0.5]], "relaxed_in": "r²SCAN", "starting_structure": "a calculated one from the Open Quantum Materials Database"}, "values": {"is_altermagnet": false, "largest_spin_moment_within_a_sphere_μB": 4.05}, "ground_state": {"method": "r²SCAN", "program": "dft", "energy_above_hull_meV_per_atom": 30, "magnetic_order": "antiferromagnetic"}, "notes_on_the_results": {"notes": ["In the calculated order, spins are parallel out to 4.07 Å, and opposed in all of the Mn–Mn pairs at 4.51 Å and in none at 5.75 Å. The real crystal's pattern can be another.", "It isn't an altermagnet, since a translation takes one spin's atoms to the other's, which makes the two spins' bands the same at every k-point. None of the orders that were searched is one."]}}